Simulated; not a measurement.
{"title": "On fluorinated monoclinic ZrO₂(-111), with 18.0 F per nm², one Zr atom takes 1 Me₂amd in exchange for the surface's halide", "sort": "ligand exchange", "process": "A model of a step in thermal atomic layer etching. Materials and reagents are varied systematically, so this pair needn't be a known or workable etch.", "surface": "fluorinated monoclinic ZrO₂(-111), with 18.0 F per nm². The reacting atom is one of the top Zr atoms, chosen for its bonds to F. As prepared it has 5 F and 3 O as neighbours, of which 1 F is terminal. But the starting surface here is a rebuilt form that a search found, 0.85 eV below the prepared one in r²SCAN+rVV10, in which the Zr atom has already come out onto the surface, 6.4 Å from its site, and has 6 F as neighbours. An O and an F have also traded sites 8 Å from that atom, which gives 0.2 eV of that gain.", "notation": "Each energy is that of its equation's right side less the left, so it's negative where energy is released. What isn't in square brackets is a gas. Me₂amd is N,N'-dimethylacetamidinate.", "series": [{"series": "On fluorides and fluorinated surfaces, a metal atom takes 1 Me₂amd in exchange for the surface's halide", "what_changes": "the surface", "here": "fluorinated monoclinic ZrO₂(-111), with 18.0 F per nm²"}, {"series": "On fluorinated monoclinic ZrO₂(-111), with 18.0 F per nm², one Zr atom takes 1 of an anionic ligand in exchange for the surface's halide", "what_changes": "the ligand", "here": "Me₂amd"}, {"series": "On fluorinated monoclinic ZrO₂(-111), with 18.0 F per nm², one Zr atom takes one Me₂amd after another", "what_changes": "their number", "here": 1}], "method": {"slab": "The slab was cut from the bulk crystal, with 3 trilayers, of which the lowest is held. Some of the top layer's O were each exchanged for two F, at places that were sought with the learned potential PET-MAD and ranked in r²SCAN+rVV10. That layer is an oxyfluoride, with about a quarter of the F below the surface. Its back has the same ending, which is held too. For this record DFT relaxed all but the 48 held atoms of the slab's 132 (Zr₃₆O₄₈F₄₈), in a periodic cell of 11.97 by 12.18 Å at 114° (1.33 nm²) that is 30 Å high.", "dft": "Plane-wave PAW DFT in our DFT code, with a cutoff of 570 eV (around which the plane waves fade out), the Γ point alone, Gaussian smearing of 0.02 eV and a dipole correction. Each gas is one molecule in a box, at the same cutoff. Structures were converged on r²SCAN+rVV10's own forces, to 0.03 eV/Å unless a doubt says otherwise, by our optimiser, in which a learned potential only chooses the next point. Each energy is then a single point with a search for lower electronic states, magnetic ones included. The values in HSE06-D3(BJ), rev-vdW-DF2, RPBE and ωB97M-V are such single points on r²SCAN+rVV10's structures, and not those methods' own minima or saddles. RPBE has no dispersion term, so can put a state that dispersion binds, as it does a large adsorbed molecule, far too high.", "search": "Each changed surface was searched with the potential PET-MAD-S 1.6, learned from r²SCAN without spin, with D3(BJ) added, in 672 to 768 relaxations from random starts, short hot dynamics, ligands placed anew and hops of anions. Only forms in which every ligand is whole and bonded to the reacting atom, and no other metal atom has moved by over 1.6 Å, were counted. Those counts include a deeper search, from new starts and with more moves of anions, for the starting surface, the surface with 1 Me₂amd on its Zr atom and 1 F fewer and the surface without its Zr atom and 4 F. The prepared surface stays the start unless DFT puts another form over 0.1 eV lower. A further search began from a form of the state before that DFT had relaxed. The vacancy was also searched without the limit on moves, which found nothing over 0.1 eV below the given form. More starts were then made from these states' forms and their relatives' (with other ligands, or more or fewer, on this slab or a like one), and most were first relaxed and ranked with a second learned potential. Such a start led DFT to the given form of [the starting surface], [the surface with 1 Me₂amd on its Zr atom and 1 F fewer] and [the surface without its Zr atom and 4 F]. This record's counts and times leave out that ranking, and the starts that weren't kept. Molecules' shapes and spins were searched with the learned potential OrbMol-v2. DFT relaxed the lowest one or few of each, and its own lowest is given. A lower form may exist."}, "known_errors": ["This sort missed our check against the temperatures at which chlorosilanes and TiCl₄ begin to etch fluoride powders, which tests only an order. Over 17 cases, the energy of an atom's whole removal from one flat face in r²SCAN+rVV10 put 28 of 38 like pairs (74%) in the measured order, where the mark was 75% and chance gives 50%. Those cases rest on seven slabs, and no other ligand or sort of surface was tested.", "A search with twice the effort and another seed led DFT to a form of one of the changed surfaces over 0.1 eV lower in 11 of 46 repeated cases (by up to 1.33 eV). Those repeats were made without any deeper search. On halides, slabs with 1.5 to 2.1 times the atoms changed 12 cases' energies by 0.076 eV on average (2.1% of their mean size), and by at most 0.22. VASP, on the same structures and where it found the same total moments, changed 26 cases' energies by 0.035 eV on average (1.3% of their mean size), and by at most 0.18. A finer k-mesh changed 24 cases' energies by 0.007 eV on average (0.2% of their mean size), and by at most 0.08.", "With two or more ligands on the atom, one search alone can miss a far lower form. ", "Molecules and crystals passed our check of the changes between like cases, against measured or tabulated enthalpies, which include the vibrations that these energies lack. r²SCAN+rVV10's mean errors, with their shares of the enthalpies' mean size, were 0.17 eV (5%) for 19 sublimations of halides, 0.10 eV (9%) for 13 gaseous dimers and adducts, 0.31 eV (33%) for 9 gas reactions that each exchange two to four F for Cl (half of it from InF₃ alone) and 0.33 eV (35%) for 4 reactions that form gaseous acetylacetonates. In the first two groups its values mostly lie above the enthalpies. On r²SCAN+rVV10's structures the four shares were 4, 8, 50 and 52% in HSE06-D3(BJ); 11, 10, 39 and 46% in rev-vdW-DF2; 43, 42, 41 and 53% in RPBE; 4, 5, 35 and 24% in ωB97M-V.", "Energies are electronic ones, extrapolated to no smearing, with no zero-point, thermal or entropy terms and no spin–orbit coupling. They hold for this slab and coverage, and the slab's size wasn't varied for this case.", "These are differences between minima. No barrier was calculated, nor any decomposition of the ligands, and each gas is the one written molecule, though some would condense or form larger ones."], "doubts": ["Some of these results are doubtful; see the notes after them."], "values": [{"quantity": "energy to take up the last ligand from its acid", "definition": "[the starting surface] + H(Me₂amd) → [the surface with 1 Me₂amd on its Zr atom and 1 F fewer] + HF", "eV": {"r²SCAN+rVV10": -0.4, "HSE06-D3(BJ)": -0.51, "rev-vdW-DF2": -0.18, "RPBE": 1.21, "ωB97M-V": -0.53}, "agreement": "The 4 methods with dispersion agree on the sign, and span 0.35 eV, or 88% of r²SCAN+rVV10's value. RPBE, without dispersion, has the opposite sign to r²SCAN+rVV10."}, {"quantity": "energy for the atom to leave with its ligands", "definition": "[the surface with 1 Me₂amd on its Zr atom and 1 F fewer] → [the surface without its Zr atom and 4 F] + ZrF₃(Me₂amd)", "eV": {"r²SCAN+rVV10": 3.36, "HSE06-D3(BJ)": 3.21, "rev-vdW-DF2": 2.62, "RPBE": 0.24, "ωB97M-V": 3.5}, "agreement": "The 4 methods with dispersion agree on the sign, and span 0.88 eV, or 26% of r²SCAN+rVV10's value. RPBE, without dispersion, has the same sign as r²SCAN+rVV10."}, {"quantity": "energy for the atom to leave as its plain halide", "definition": "[the starting surface] → [the surface without its Zr atom and 4 F] + ZrF₄", "eV": {"r²SCAN+rVV10": 2.66, "HSE06-D3(BJ)": 2.46, "rev-vdW-DF2": 2.09, "RPBE": 0.89, "ωB97M-V": 2.71}, "agreement": "The 4 methods with dispersion agree on the sign, and span 0.62 eV, or 23% of r²SCAN+rVV10's value. RPBE, without dispersion, has the same sign as r²SCAN+rVV10."}, {"quantity": "energy of the whole removal from this site", "definition": "[the starting surface] + H(Me₂amd) → [the surface without its Zr atom and 4 F] + ZrF₃(Me₂amd) + HF", "eV": {"r²SCAN+rVV10": 2.96, "HSE06-D3(BJ)": 2.7, "rev-vdW-DF2": 2.43, "RPBE": 1.45, "ωB97M-V": 2.97}, "agreement": "The 4 methods with dispersion agree on the sign, and span 0.54 eV, or 18% of r²SCAN+rVV10's value. RPBE, without dispersion, has the same sign as r²SCAN+rVV10."}], "notes": ["With 1 Me₂amd, 1 of the surface's own O has changed site. That state's energy includes this, on which the methods can differ much.", "With 1 Me₂amd, the Zr atom has moved 6.4 Å from its place in the rebuilt surface."], "states": {"about": "All of these are r²SCAN+rVV10's, unless a key names another method. An atom's number is its place in the cell, and a bonded neighbour is any atom within about 1.3 times the sum of the covalent radii. A slab's gap and edges are those of the whole thin slab at its k-points, surface states and underside included, so they aren't the material's own. Where a molecule has no bound empty level, its LUMO is a state of its box. The dipole is the whole cell's, and is positive where its positive end is on top. Numbers differ from state to state. Positions are those of the reacting atom, its ligands and their bonded neighbours, or of the atoms around a vacancy, with the vacuum along +z.", "each": [{"state": "the starting surface", "formula": "Zr₃₆O₄₈F₄₈", "other_starts_relaxed_by_dft_lie_higher_by_eV": [0.19, 0.33, 0.33, 0.37, 0.37, 0.43, 0.43, 0.85], "bonded_neighbours_Å": {"Zr112": "F128 1.89, F131 1.89, F95 1.90, F124 2.22, F130 2.22, F127 2.24"}, "bonds_that_tie_it_to_the_surface_Å": {"Zr112": [2.22, 2.22, 2.24]}, "bader_charges_e": {"Zr112": 2.82}, "gap_eV": {"r²SCAN+rVV10": 4.6, "HSE06-D3(BJ)": 5.74}, "band_edges_from_the_vacuum_eV": {"r²SCAN+rVV10": {"highest_filled": -9.79, "lowest_empty": -5.18}, "HSE06-D3(BJ)": {"highest_filled": -10.65, "lowest_empty": -4.91}}, "dipole_e_Å": -0.2, "positions_Å": "F95 0.27 -3.77 18.82; Zr112 -0.48 -2.16 18.16; F124 -1.20 -0.70 16.65; F127 0.88 -2.41 16.40; F128 -1.99 -1.82 19.26; F130 -1.85 -3.40 16.92; F131 0.73 -0.84 18.77"}, {"state": "the surface with 1 Me₂amd on its Zr atom and 1 F fewer", "formula": "Zr₃₆C₄H₉N₂O₄₈F₄₇", "other_starts_relaxed_by_dft_lie_higher_by_eV": [0.38, 0.5, 0.62, 0.75, 0.78, 1.32, 1.32, 1.57, 1.62], "bonded_neighbours_Å": {"Zr112": "F101 1.89, F131 2.17, F121 2.22, F125 2.23, F128 2.25, N136 2.16, N132 2.16, C134 2.58"}, "bonds_that_tie_it_to_the_surface_Å": {"Zr112": [2.17, 2.22, 2.23, 2.25]}, "ligands'_bonds_to_metal_atoms_Å": ["Me₂amd: N132–Zr112 2.16, C134–Zr112 2.58, N136–Zr112 2.16"], "rise_from_its_starting_place_Å": -0.36, "bader_charges_e": {"Zr112": 2.73, "N132": -1.32, "N136": -1.32, "sum over the ligands": -0.41}, "gap_eV": {"r²SCAN+rVV10": 1.84, "HSE06-D3(BJ)": 2.69}, "band_edges_from_the_vacuum_eV": {"r²SCAN+rVV10": {"highest_filled": -6.01, "lowest_empty": -4.17}, "HSE06-D3(BJ)": {"highest_filled": -6.61, "lowest_empty": -3.91}}, "dipole_e_Å": 0.51, "positions_Å": "F101 5.63 2.69 19.24; Zr112 6.43 1.76 17.80; F121 7.64 3.02 16.43; F125 5.12 3.14 16.65; F128 7.56 0.65 16.19; F131 4.86 0.48 17.02; N132 8.35 1.57 18.78; C133 9.67 2.16 18.70; C134 8.14 0.28 19.05; C135 9.20 -0.70 19.42; N136 6.86 -0.05 18.88; C137 6.41 -1.43 18.97; H138 9.58 3.17 18.30; H139 10.12 2.24 19.70; H140 10.34 1.60 18.06; H141 8.89 -1.24 20.32; H142 9.32 -1.44 18.63; H143 10.16 -0.22 19.59; H144 6.50 -1.80 19.99; H145 6.98 -2.09 18.31; H146 5.36 -1.48 18.69"}, {"state": "H(Me₂amd)", "formula": "C₄H₁₀N₂", "other_starts_relaxed_by_dft_lie_higher_by_eV": [0.05], "bonded_neighbours_Å": {"H1": "N2 1.00"}, "bader_charges_e": {"H1": 0.39, "N6": -1.24}}, {"state": "HF", "formula": "HF", "bonded_neighbours_Å": {"H1": "F2 0.92"}, "bader_charges_e": {"H1": 0.72, "F2": -0.72}}, {"state": "the surface without its Zr atom and 4 F", "formula": "Zr₃₅O₄₈F₄₄", "other_starts_relaxed_by_dft_lie_higher_by_eV": [0.06, 0.09, 0.1, 0.12, 0.15, 1.17, 1.21, 1.3, 1.33, 1.37], "bonded_neighbours_Å": {"F123": "Zr105 1.89", "F126": "Zr111 1.89", "F121": "Zr102 1.89", "Zr105": "F123 1.89, F99 2.23, O92 2.12, O109 2.15, O89 2.19, O86 2.23, O79 2.25", "F124": "Zr106 1.90", "Zr112": "F127 1.88, F117 2.12, F100 2.24, F114 2.41, O85 2.06, O109 2.15, O89 2.16", "Zr106": "F124 1.90, F119 2.19, O88 2.11, O108 2.13, O85 2.16, O91 2.25, O80 2.30"}, "gap_eV": {"r²SCAN+rVV10": 4.55, "HSE06-D3(BJ)": 5.69}, "dipole_e_Å": 0.01, "positions_Å": "Zr105 8.45 9.46 14.56; Zr106 14.61 13.20 14.60; Zr112 11.37 10.92 15.24; F121 5.50 10.90 16.69; F123 8.24 9.57 16.44; F124 14.81 12.93 16.47; F126 4.81 7.33 17.01"}, {"state": "ZrF₃(Me₂amd)", "formula": "ZrC₄H₉N₂F₃", "bonded_neighbours_Å": {"Zr1": "F3 1.91, F2 1.91, F4 1.93, N9 2.20, N5 2.24, C7 2.67"}, "bader_charges_e": {"Zr1": 2.7, "F2": -0.71, "F3": -0.71, "F4": -0.71, "N5": -1.35, "N9": -1.35}, "homo_lumo_gap_eV": {"r²SCAN+rVV10": 3.97, "HSE06-D3(BJ)": 4.93}, "positions_Å": "Zr1 10.39 9.46 9.30; F2 10.27 10.56 10.86; F3 11.90 9.86 8.19; F4 10.87 7.74 10.04; N5 8.86 10.56 8.09; C6 8.48 11.85 7.56; C7 8.11 9.48 7.91; C8 6.82 9.49 7.16; N9 8.64 8.41 8.49; C10 8.05 7.09 8.47; H11 8.42 11.85 6.47; H12 7.51 12.19 7.95; H13 9.23 12.59 7.85; H14 6.11 10.16 7.65; H15 6.38 8.50 7.08; H16 6.98 9.89 6.15; H17 8.69 6.42 9.03; H18 7.06 7.07 8.94; H19 7.95 6.70 7.45"}, {"state": "ZrF₄", "formula": "ZrF₄", "bonded_neighbours_Å": {"Zr1": "F5 1.90, F3 1.90, F2 1.90, F4 1.90"}, "bader_charges_e": {"Zr1": 2.75, "F5": -0.69}}]}, "notes_on_the_results": {"doubts": ["In the surface with 1 Me₂amd on its Zr atom and 1 F fewer, 4 atoms that lay over 6 Å from the site have moved by over 0.9 Å, so its energy includes a wider rearrangement, and may depend on the cell."]}, "run_times": ["r²SCAN+rVV10 relaxation in our DFT code, with the learned potential PET-MAD choosing the steps, 40 runs (127 to 146 atoms): 41 to 715 s each on 16 vCPUs (AMD EPYC, AMD EPYC 9755, Intel Xeon).", "r²SCAN+rVV10 single point in our DFT code, with a search for lower electronic states, 40 runs (127 to 146 atoms): 79 to 427 s each on 16 vCPUs (AMD EPYC, AMD EPYC 9755, Intel Xeon).", "search for low forms with the learned potential PET-MAD and D3(BJ), 9 runs (127 to 146 atoms): 1,412 to 7,032 s each on 16 vCPUs (AMD EPYC, Intel Xeon).", "search for low forms with the learned potential PET-MAD and D3(BJ), 2 runs (132 atoms): 2,909 to 4,368 s each on 32 vCPUs (AMD EPYC, Intel Xeon).", "rev-vdW-DF2 single point in our DFT code, with a search for lower electronic states, 4 runs (127 to 146 atoms): 92 to 159 s each on 16 vCPUs (AMD EPYC 9755).", "RPBE single point in our DFT code, with a search for lower electronic states, 4 runs (127 to 146 atoms): 79 to 111 s each on 16 vCPUs (AMD EPYC 9755).", "HSE06-D3(BJ) single point in our DFT code, with a search for lower electronic states, 4 runs (127 to 146 atoms): 18 to 23 s each on one H100.", "ωB97M-V single point in our DFT code, with a search for lower electronic states, 4 runs (127 to 146 atoms): 46 to 55 s each on one H100.", "search for a molecule's low forms with the learned potential OrbMol-v2, 4 runs (2 to 19 atoms): 13 to 80 s each on 8 vCPUs (AMD EPYC, Intel Xeon).", "r²SCAN+rVV10 relaxation of a molecule in our DFT code, with the learned potential OrbMol-v2 choosing the steps, 5 runs (2 to 19 atoms): 12 to 67 s each on 16 vCPUs (AMD EPYC, Intel Xeon).", "r²SCAN+rVV10 single point of a molecule in our DFT code, with a search for lower electronic states, 4 runs (2 to 16 atoms): 32 to 47 s each on 8 vCPUs (AMD EPYC).", "rev-vdW-DF2 single point of a molecule in our DFT code, with a search for lower electronic states, 3 runs (2 to 16 atoms): 18 to 47 s each on 8 vCPUs (AMD EPYC).", "RPBE single point of a molecule in our DFT code, with a search for lower electronic states, 3 runs (2 to 16 atoms): 9 to 29 s each on 8 vCPUs (AMD EPYC).", "HSE06-D3(BJ) single point of a molecule in our DFT code, with a search for lower electronic states, 2 runs (16 to 19 atoms): 27 to 77 s each on 16 vCPUs (AMD EPYC, Intel Xeon).", "ωB97M-V single point of a molecule in our DFT code, with a search for lower electronic states, 2 runs (16 to 19 atoms): 129 to 148 s each on 16 vCPUs (AMD EPYC).", "HSE06-D3(BJ) single point of a molecule in our DFT code, with a search for lower electronic states (2 atoms): 19 s on 8 vCPUs (AMD EPYC).", "ωB97M-V single point of a molecule in our DFT code, with a search for lower electronic states (2 atoms): 66 s on 8 vCPUs (AMD EPYC).", "r²SCAN+rVV10 single point of a molecule in our DFT code, with a search for lower electronic states (19 atoms): 190 s on 16 vCPUs (Intel Xeon).", "rev-vdW-DF2 single point of a molecule in our DFT code, with a search for lower electronic states (19 atoms): 95 s on 16 vCPUs (Intel Xeon).", "RPBE single point of a molecule in our DFT code, with a search for lower electronic states (19 atoms): 27 s on 16 vCPUs (Intel Xeon).", "HSE06-D3(BJ) single point of a molecule in our DFT code, with a search for lower electronic states (5 atoms): 12 s on one H200.", "ωB97M-V single point of a molecule in our DFT code, with a search for lower electronic states (5 atoms): 14 s on one H200."]}